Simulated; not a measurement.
{"formula": "ZrRh2Zn", "space_group": "P4/mmm", "property": "plasma frequency and Fermi velocity", "method": {"name": "r²SCAN", "program": "The DFT code and BoltzTraP2 26.3.1", "known_error": "In our tests on 28 metals, its plasma frequencies missed the measured ones by 13% in the median and were mostly too high, most of all in the magnets Fe and FeSn, at 1.7 and 2.6 times the measured."}, "notes": ["BoltzTraP2 interpolated the bands from 294 irreducible k-points. The sums over the Fermi surface are at 300 K, without spin–orbit coupling. The plasma frequency is Drude's, unscreened. All electrons are taken to have one mean free path λ, which isn't calculated. Correlations that make electrons heavier are left out."], "structure": {"cell": {"a": 4.203, "c": 3.443}, "sites": [["Zr", "1a", 0, 0, 0], ["Rh", "2e", 0, 0.5, 0.5], ["Zn", "1c", 0.5, 0.5, 0]], "relaxed_in": "r²SCAN", "starting_structure": "a calculated one from the Open Quantum Materials Database"}, "values": {"plasma_frequency_eV": 3.18, "rms_fermi_velocity_1e5_m_per_s": 6.32, "resistivity_times_mean_free_path_1e-16_ohm_m2": 32.1, "lowest_plasma_frequency_eV": 3.11, "highest_plasma_frequency_eV": 3.33, "resistivity_times_mean_free_path_along_best_axis_1e-16_ohm_m2": 27.7, "resistivity_times_mean_free_path_along_worst_axis_1e-16_ohm_m2": 34.9}, "ground_state": {"method": "r²SCAN", "program": "dft", "energy_above_hull_meV_per_atom": 15, "magnetic_order": "none"}, "notes_on_the_results": {"notes": ["The plasma frequency is 3.11 eV in the ab plane and 3.33 along c, with a root mean square of 3.18. On their own k-mesh, these sums have 0.15 states per eV and atom at the Fermi level.", "The resistivity times λ is 34.9 × 10⁻¹⁶ Ω m² in the ab plane and 27.7 along c, with a harmonic mean of 32.1.", "The remaining notes are on the crystal's structure and ground state.", "The crystal lies 15 meV per atom above another structure of this formula, one from the Materials Project in space group Fm-3m."]}, "run_times": {"this_property": ["r²SCAN single point with band energies, 3 runs (4 atoms, 686 k-points): from 10 s (bands at 125 k-points) to 15 s (bands at 320 k-points) on 4 vCPUs (AMD EPYC), summing to 36 s.", "BoltzTraP2, band interpolation and Boltzmann transport, 2 runs (4 atoms, 5 bands): 12 s (125 irreducible k-points) and 14 s (294 irreducible k-points) on 4 vCPUs (AMD EPYC).", "Together these used 4.1 vCPU-minutes."]}}